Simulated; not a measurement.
{"fragment": "CH3N(CH2)CH3", "formula": "C3H8N", "face": "W(110)", "about": "Part of a network of reactions for the thermal atomic layer deposition of W on itself. The slab was cut from the crystal at rev-vdW-DF2's lattice (a = 3.172 Å), and is 6.7 Å thick, with its lowest 50% of atoms held. In rev-vdW-DF2's tests of this slab with Cl, CO and an adatom, a finer k-mesh than the energies' moved an energy of adsorption by up to 0.04 eV (2.1%), a wider cell (where the site was the same) by 0.010 eV (0.5%), and more held layers by 0.02 eV (0.8%), where the percentages are of those energies' mean size.", "method": "Plane-wave PAW DFT. rev-vdW-DF2 made the structures and vibrations, from starts that learned potentials proposed, and r²SCAN+rVV10, optB88-vdW and RPBE are single points on those structures. optB88-vdW is close kin to rev-vdW-DF2, so their agreement shows little, and RPBE has no dispersion, so it binds large fragments too weakly. A star marks what is adsorbed. Each fragment is alone in its cell on a clean face, where a film that grows is crowded and rough. Energies are electronic, with no zero-point energy unless they say so. The slab is W64, with its lowest 32 atoms held, in a cell of 1.14 nm² by 25 Å, with a dipole correction. Its k-mesh is 3×3 for structures and 3×3 for energies, which are extrapolated from a Gaussian smearing of 0.2 eV. Each energy had a search for lower electronic states. rev-vdW-DF2's also tested for a magnet, and the other methods have spin only where it found one. Free molecules and solids were relaxed in rev-vdW-DF2 too, in cells and meshes of their own, and each method has one cutoff for them and the slab. Atoms count as bonded within 1.22 times the sum of their covalent radii plus 0.1 Å, and hollows of different stacking aren't told apart. Wavenumbers are with the slab held still, so by the reduced mass the stretch of a bond to one of its atoms is too low, by up to about half where that atom is much the lighter.", "search": "The learned potential PET-MAD relaxed 112 starts, which were made by docking it at random sites. It then tried 64 changes to the lowest. Another learned potential relaxed 144 more starts. DFT relaxed 3 of the proposed structures.", "known_errors": ["Against 9 binding energies of H, O and small molecules on Ru, Rh and Ir, derived from measurements, the mean absolute error was 0.33 eV (29% of the mean size) in rev-vdW-DF2, 0.49 (43%) in r²SCAN+rVV10, 0.33 (29%) in optB88-vdW and 0.29 (25%) in RPBE. In rev-vdW-DF2, all of them were too strong. RPBE's error is mostly that of NH₃ and two alkanes, which it binds too weakly or not at all. In rev-vdW-DF2, 7 differences between them of over 0.2 eV (0.61 on average) were 25% off, and 100% had the right sign. So rev-vdW-DF2 missed our pass mark (0.2 eV and 25%, with differences under 50% off and 85% right in sign). Trends between faces are barely tested. No measured case had a halogen, a precursor or a large ligand, or was on Mo or a compound.", "A random 75 early fragments were searched again, about three times as hard and from another seed. In rev-vdW-DF2 that found a state over 0.1 eV lower (3% of a mean formation energy) in 6 of them, by at most 0.8 eV. The larger ones among them had had about 50 to 65 starts on PET-MAD, where later ones have 112."], "formation_energy_eV": {"reaction": "3 CH4(g) + NH3(g) → CH3N(CH2)CH3* + 3.5 H2(g)", "rev-vdW-DF2": 1.28, "r²SCAN+rVV10": 1.36, "optB88-vdW": 1.32, "RPBE": 2.98, "range": "1.70 eV, 98% of their mean size (0.08 eV without RPBE)", "signs": "agree"}, "in_rev-vdW-DF2": {"bonded": "C to 3 W; N to 1 W", "bonds_to_the_slab_Å": {"C1–W(s)": [2.29, 2.46, 2.65], "N4–W(s)": [2.25]}, "own_bonds_Å": {"C1–N4": 1.51, "N4–C5": 1.48, "N4–C9": 1.48}, "bader_charge_e": -0.46, "bader_charges_e": {"C1": -0.2, "N4": -0.98, "C5": 0.28, "C9": 0.29}, "work_function_eV": {"clean": 5.02, "with_it": 4.03}, "d_band_centre_of_the_bonded_atoms_when_clean_eV": 0.0, "largest_move_of_a_slab_atom_Å": 0.11, "wavenumbers_cm-1": "82 104 166 208 235 271 291 328 383 450 491 536 766 924 978 1042 1074 1120 1161 1196 1204 1295 1371 1395 1407 1420 1431 1441 2621 2816 2862 2896 2929 2966 3028 3030", "poses_and_their_eV_above_it_on_the_structures_mesh": [["C to 3 W; N to 1 W", 0.0], ["C to 3 W; N to 1 W", 0.16]], "structure_Å": "C1 0.00 0.00 1.85; H2 -0.03 -1.09 2.17; H3 -0.82 0.46 2.44; N4 1.32 0.58 2.28; C5 1.14 1.79 3.12; H6 2.12 2.28 3.25; H7 0.72 1.51 4.10; H8 0.45 2.49 2.61; C9 2.15 -0.38 3.04; H10 3.15 0.03 3.19; H11 2.23 -1.33 2.48; H12 1.67 -0.60 4.02; W(s) -0.07 -1.66 0.04; W(s) -1.02 0.93 0.02; W(s) 1.77 0.92 0.11"}, "run_times": ["a search for a fragment's poses with the learned potential PET-MAD (76 atoms): 257 s on 16 vCPUs (AMD EPYC).", "relaxations with a learned potential, and not DFT (76 atoms): 22 s on one shared H100.", "rev-vdW-DF2 relaxation of a slab, 4 runs (64 to 76 atoms): 78 to 375 s each on 16 vCPUs (AMD EPYC, Intel Xeon).", "rev-vdW-DF2 single point on a slab, with a search for lower electronic states, 3 runs (64 to 76 atoms): 122 to 322 s each on 16 vCPUs (AMD EPYC, Intel Xeon).", "r²SCAN+rVV10 single point on a slab, with a search for lower electronic states, 2 runs (64 to 76 atoms): 151 to 326 s each on 16 vCPUs (AMD EPYC, Intel Xeon).", "optB88-vdW single point on a slab, with a search for lower electronic states, 2 runs (64 to 76 atoms): 45 to 126 s each on 16 vCPUs (AMD EPYC, Intel Xeon).", "RPBE single point on a slab, with a search for lower electronic states, 2 runs (64 to 76 atoms): 29 to 97 s each on 16 vCPUs (AMD EPYC, Intel Xeon).", "rev-vdW-DF2 force constants of an adsorbate by finite differences in the DFT code, 2 runs (76 atoms): 1,662 to 3,722 s each on 16 vCPUs (Intel Xeon)."]}